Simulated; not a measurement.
{"molecule": "HfCl3(NCO)", "what": "The cross section and rate for the ionisation of trichloro(isocyanato)hafnium by electrons, with its polarisability, in the gas", "formula": "CCl3HfNO", "ligands": {"NCO": "isocyanato"}, "about": "Each species is calculated as one molecule in vacuum, in its lowest form found. Molecules are chosen to fill series, and some have never been made.", "series": ["The ions of MCl3(NCO), in the gas", "The ions of HfCl3X, in the gas", "The ions of HfCl₄₋ₙ(NCO)ₙ, in the gas"], "method": {"structure": "The lowest form found of the neutral, a singlet, from starts that the learned potential OrbMol-v2 proposed. It was relaxed in ωB97X-D3(BJ), in PySCF.", "cross_section": "The binary-encounter-Bethe (BEB) model of Kim and Rudd (Phys. Rev. A 50, 3954), a formula with no fitted constant, on the binding and kinetic energies of Hartree–Fock orbitals from PySCF 2.15.1. Those are in def2-TZVP. The level with the largest share (94%) of the orbital that ωB97X-D3(BJ)'s ion lacks is moved to ωB97M-V's vertical ionisation energy, as is any that lies above that, and the others keep Hartree–Fock's energies, which are often too deep. The rates depend strongly on those levels, so they're rougher than the peak. It's the total over all the ions that a collision gives, but leaves out excitation followed by autoionisation. Orbitals of like energies are listed together. Atoms beyond Ne have that basis uncontracted, and SBKJC core potentials, after Huo and Kim (Chem. Phys. Lett. 319, 576). Ionisation from those cores is left out.", "on_G₀W₀'s_levels": "The same sum, on ωB97X-D3(BJ)'s orbitals in that basis, with their binding energies from PySCF's G₀W₀ (density-fitted, by analytic continuation), and with no level moved. Each estimates a band of the photoelectron spectrum, without spin–orbit coupling, though beyond about 20 eV a real band often breaks up into satellites. Levels that DFT puts deeper than 40 eV only keep DFT's energies, and are marked so. A level's make-up is Löwdin's, in the free atoms' orbitals.", "dipole_and_polarisability": "ωB97M-V without its VV10 term, in PySCF, with all electrons in x2c-TZVPPall and diffuse functions. The polarisability is the electronic part alone, from the dipole in small static fields."}, "checks_against_measurements": ["On 1 measured peak cross section of a transition metal's compound, BEB on Hartree–Fock's levels is off by 0.30 Å² (2.0%), but that is too few to judge. BEB on G₀W₀'s levels is off by 9.7%.", "The rates, and the cross sections away from the peak, aren't checked.", "On 23 measured first photoelectron bands of transition metals' compounds (mostly closed shells), G₀W₀ is off by a mean of 0.25 eV (2.6%) and at most 0.7 eV, which passes the limit of 5% that was set beforehand. Their deeper levels aren't checked.", "On 16 measured polarisabilities (of hydrides, halides, three metallocenes and OsO4), ωB97M-V is off by a mean of 0.31 Å³ (3.6%), which passes the limit of 6% that was set beforehand, as do its trends. It had no case like this one, so this counts as unchecked."], "vertical_ionisation_energy_eV": {"ωB97M-V": 11.5, "PBE0-D3(BJ)": 11.12, "r²SCAN-D4": 10.79, "B2GP-PLYP-D3(BJ)": 11.61, "CCSD(T)": 11.55}, "Hartree–Fock_orbitals_[binding_eV,kinetic_eV,electrons]": [[12.7, 41.5, 4, "moved to the ionisation energy"], [12.9, 23.6, 2], [13.5, 28.1, 4], [13.7, 21.9, 2], [14.0, 23.5, 4], [14.6, 26.4, 4], [15.1, 24.2, 2], [18.2, 46.6, 4], [19.4, 57.3, 2], [21.0, 67.6, 2], [29.8, 15.8, 6], [34.1, 59.7, 2], [40.6, 75.5, 2], [47.5, 43.0, 6], [84.2, 33.2, 2], [310.9, 435.9, 2], [424.4, 601.8, 2], [561.5, 794.4, 2]], "BEB_cross_section_Å²": {"12 eV": 0.0796, "15 eV": 1.23, "20 eV": 4.89, "30 eV": 10.2, "50 eV": 14.7, "70 eV": 15.9, "100 eV": 15.7, "200 eV": 12.7, "500 eV": 7.52, "1000 eV": 4.58}, "its_peak": {"eV": 79, "Å²": 15.9}, "BEB_rate_coefficient_for_Maxwellian_electrons_m³_per_s": {"kT = 2 eV": {"value": 1.7e-16, "with_the_methods'_highest_and_lowest_ionisation_energies": [1.7e-16, 2.2e-16]}, "kT = 3 eV": {"value": 2e-15, "with_the_methods'_highest_and_lowest_ionisation_energies": [1.9e-15, 2.2e-15]}, "kT = 5 eV": {"value": 1.6e-14, "with_the_methods'_highest_and_lowest_ionisation_energies": [1.6e-14, 1.8e-14]}, "kT = 10 eV": {"value": 9.8e-14, "with_the_methods'_highest_and_lowest_ionisation_energies": [9.8e-14, 1e-13]}}, "on_G₀W₀'s_levels": {"G₀W₀_levels_[binding_eV,kinetic_eV,electrons,make-up]": [[11.7, 45.7, 4, "44% N 2p, 27% Cl 3p"], [12.1, 24.0, 2, "100% Cl 3p"], [12.6, 27.4, 4, "80% Cl 3p"], [12.8, 22.2, 2, "92% Cl 3p"], [13.1, 23.8, 4, "77% Cl 3p"], [13.5, 26.6, 4, "81% Cl 3p"], [14.1, 24.6, 2, "83% Cl 3p"], [16.5, 46.2, 4, "41% O 2p, 37% C 2p"], [17.1, 60.5, 2, "35% N 2p, 34% O 2p"], [18.3, 66.0, 2, "35% O 2p, 23% N 2p"], [25.0, 15.9, 6, "89% Cl 3s"], [29.0, 61.3, 2, "44% N 2s, 26% C 2p"], [34.6, 76.7, 2, "55% O 2s"], [43.2, 43.0, 6, "97% Hf 5p", "DFT's"], [75.4, 33.6, 2, "98% Hf 5s", "DFT's"], [284.0, 435.2, 2, "99% C 1s", "DFT's"], [393.1, 601.2, 2, "100% N 1s", "DFT's"], [524.9, 793.7, 2, "100% O 1s", "DFT's"]], "BEB_cross_section_Å²": {"12 eV": 0.0372, "15 eV": 1.93, "20 eV": 6.18, "30 eV": 12.1, "50 eV": 16.9, "70 eV": 18.0, "100 eV": 17.6, "200 eV": 14.1, "500 eV": 8.29, "1000 eV": 5.04}, "its_peak": {"eV": 76, "Å²": 18.1}, "BEB_rate_coefficient_for_Maxwellian_electrons_m³_per_s": {"kT = 2 eV": 2.4e-16, "kT = 3 eV": 2.6e-15, "kT = 5 eV": 2.1e-14, "kT = 10 eV": 1.2e-13}, "agreement": "Its first level, at 11.73 eV, is 2% above ωB97M-V's vertical ionisation energy. Its peak is 13% above that on Hartree–Fock's levels, and its rate at kT = 3 eV is 32% above theirs."}, "in_ωB97M-V": {"dipole_moment_D": 0.33, "mean_polarisability_Å³": 15.4}, "atoms_in_ωB97X-D3(BJ)_Å": "Hf 0.000 0.000 0.000; Cl 0.095 -1.273 -1.939; Cl 0.376 2.235 -0.501; Cl -2.077 -0.247 1.008; O 3.103 -1.379 2.756; C 2.279 -1.013 2.024; N 1.422 -0.632 1.265", "run_times": ["ωB97X-D3(BJ) relaxations of a neutral species, with its vibrations, and its single points in four functionals and with spin–orbit coupling, and its ions at that structure, its Hartree–Fock orbitals and its dipole in small fields, in PySCF (7 atoms): 867 s on 8 vCPUs (AMD EPYC).", "ωB97X-D3(BJ) single points of a neutral and its cation, with the neutral's Hartree–Fock orbitals and G0W0 levels, in PySCF (7 atoms): 92 s on 8 vCPUs (AMD EPYC)."]}